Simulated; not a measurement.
{"formula": "La2Mn2Ge2C", "space_group": "C2/m", "property": "relaxed structure and formation energy", "method": {"name": "r²SCAN", "program": "dft", "known_error": "On magnetic metals in our tests, it missed measured formation enthalpies by 0.08 eV per atom and volumes by 2% on average. Its competing phases and elements may have used any of our builds. Put on one zero, their energies agreed within 0.13 meV per atom in nine of ten, but about one magnetic run in fifty ended in another state."}, "notes": ["A learned potential took the relaxation's first steps, and DFT finished it. No distortion of lower symmetry was looked for, except any that an order of spins or orbitals brings, so the crystal may be unstable against one.", "The hull is built from a list of measured and predicted phases of these elements, in the same method. Most of those were relaxed by a learned potential and then loosely by DFT, which in a few left the potential's cell as it was.", "In our tests the cohesive energies of 22 transition metals missed by 0.4 eV per atom on average, and a compound carries its elements' errors in proportion.", "The states at the Fermi level are averaged over about 0.1 eV.", "Our list of phases has no other structure of this formula, so none was compared.", "r²SCAN can give a metal moments that are too large, or that the real one lacks, and can choose the wrong order."], "structure": {"cell": {"a": 11.475, "b": 4.175, "c": 7.408, "beta": 129.23}, "sites": [["La", "4i", 0.4369, 0, 0.7114], ["Mn", "4i", 0.1978, 0, 0.0828], ["Ge", "4i", 0.1499, 0, 0.6906], ["C", "2a", 0, 0, 0]], "relaxed_in": "r²SCAN", "before_relaxation": {"source": "a calculated one from the Alexandria database", "space_group": "C2/m", "cell": {"a": 11.26, "b": 4.115, "c": 7.312, "beta": 128.93}, "sites": [["La", "4i", 0.4432, 0, 0.7084], ["Mn", "4i", 0.1894, 0, 0.0795], ["Ge", "4i", 0.1788, 0, 0.7392], ["C", "2a", 0, 0, 0]]}}, "values": {"formation_energy_eV_per_atom": -0.608, "energy_above_hull_meV_per_atom": 0, "cohesive_energy_eV_per_atom": 4.85, "band_gap_eV": 0.0, "states_at_fermi_level_per_eV_per_atom": 0.19, "unenhanced_sommerfeld_coefficient_mJ_per_K2_per_mol_of_atoms": 0.44, "density_g_per_cm3": 6.58, "volume_Å3_per_atom": 19.64, "magnetic_order": "antiferromagnetic", "kind_of_order_is_decided_in_this_method": true, "net_moment_μB_per_formula_unit": 0.0, "dimensions_of_bonding": 3, "is_polar": false, "nearest_neighbours_Å": {"Mn–C": 1.94, "Mn–Ge": 2.55, "La–C": 2.74}, "neighbours": {"La": "2 C at 2.74 Å (99° apart), 5 Ge (1 at 3.20, 2 at 3.24 and 2 at 3.29 Å), 6 Mn at 3.24 to 3.61 Å and 3 La (1 at 3.54 and 2 at 3.95 Å) [1 more Ge at 3.94 Å]", "Mn": "1 C at 1.94 Å, 3 Ge (2 at 2.55 and 1 at 2.59 Å), 2 Mn at 3.03 Å and 5 La (2 at 3.24, 1 at 3.44 and 2 at 3.47 Å)", "Ge": "3 Mn (2 at 2.55 and 1 at 2.59 Å), 1 Ge at 2.74 Å and 5 La (1 at 3.20, 2 at 3.24 and 2 at 3.29 Å) [1 more La at 3.94 Å]", "C": "2 Mn at 1.94 Å (180° apart) and 4 La at 2.74 Å [CMn₂La₄ octahedron, angles 81 to 99°]"}, "lowest_mixture_of_other_formulas": [{"formula": "LaMn2Ge2", "space_group": "I4/mmm", "share_of_atoms": 0.522, "formation_energy_eV_per_atom": -0.653, "structure_is_from": "the Materials Project"}, {"formula": "La11Mn3C18", "space_group": "R-3", "share_of_atoms": 0.229, "formation_energy_eV_per_atom": -0.378, "structure_is_from": "the Materials Project"}, {"formula": "La4Ge3", "space_group": "I-43d", "share_of_atoms": 0.179, "formation_energy_eV_per_atom": -0.974, "structure_is_by_analogy": true}, {"formula": "Mn4C", "space_group": "Pm-3m", "share_of_atoms": 0.069, "formation_energy_eV_per_atom": -0.076, "structure_is_from": "our own calculations"}], "energy_above_that_mixture_meV_per_atom": -1}, "notes_on_the_results": {"notes": ["The formation energy is relative to double hcp La, antiferromagnetic δ-Mn (lower in r²SCAN than its usual form), diamond Ge and graphite.", "It has no gap, as the valence and conduction bands overlap, by at least 0.21 eV."]}, "run_times": {"relaxation_and_ground_state": ["The learned potential PET-OMat, first guess at the structure, which DFT may not use (7 atoms): 10 s on 4 vCPUs (AMD EPYC).", "r²SCAN single point, 10 runs (7 atoms, spin-polarised): from 12 s to 27 s (both of those: 240 k-points, light settings) on 4 vCPUs, summing to 3.2 min.", "r²SCAN single point, 16 runs (spin-polarised): from 8 s (14 atoms, 120 k-points, light settings) to 42 s (7 atoms, 672 k-points) on 16 vCPUs (Intel Xeon), summing to 4.1 min.", "r²SCAN relaxation, 3 runs (7 atoms, spin-polarised): from 22 s (300 k-points, 10 steps) to 35 s (288 k-points, 6 steps) on 16 vCPUs (Intel Xeon), summing to 79 s.", "r²SCAN single point with band energies, 3 runs (7 atoms, 672 k-points, spin-polarised): from 15 s (bands at 19 k-points) to 56 s (bands at 429 k-points) on 16 vCPUs, summing to 1.9 min.", "Together these used 2.2 vCPU-hours."]}}